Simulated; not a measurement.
{"formula": "Tl3VS4", "space_group": "I-43m", "property": "an insulator's optical gap, which is its quasiparticle gap less the exciton's binding", "method": {"name": "G₀W₀ with the Bethe–Salpeter equation, starting from the crystal as relaxed in r²SCAN+rVV10", "program": "dft", "as_run": ["Optical gap by G₀W₀ and the Bethe–Salpeter equation, in the DFT code, from r²SCAN's states on its structure from r²SCAN+rVV10. Spin–orbit coupling, phonons and the ions' screening are left out."], "by_quantity": ["optical gap: G₀W₀ and the Bethe–Salpeter equation, for the lowest exciton, which may be dark or indirect"], "in_general": "The lowest singlet exciton's binding energy is taken off G₀W₀'s gap from r²SCAN. Spin–orbit coupling, phonons and the ions' screening are left out. The result missed 45 measured optical gaps above 3 eV by 0.4 eV on average, against HSE06's 0.8. It averaged 0.3 eV too low above 5 eV. Those tests extrapolated the basis, where this calculation takes the DFT code's correction for it, and their errors needn't hold where compact d or f levels form a band edge. The DFT code calculates the quasiparticle levels and solves the equation. Our own scripts extrapolate both in k-points, apply the DFT code's correction for the incomplete basis, subtract the binding from the gap, and use the Wannier–Mott formula for an exciton that is too wide.", "caveats": ["No parameter was fitted to measurement, but r²SCAN is G₀W₀'s usual start here because it came nearest to measured gaps in tests, which may have included this crystal."]}, "notes": ["Optical gap by G₀W₀ and the Bethe–Salpeter equation, in the DFT code, from r²SCAN's states on its structure from r²SCAN+rVV10. Spin–orbit coupling, phonons and the ions' screening are left out."], "caution": "Some of these results are doubtful; see the notes after them.", "structure": {"cell": {"a": 7.503}, "sites": [["Tl", "6b", 0, 0.5, 0.5], ["V", "2a", 0, 0, 0], ["S", "8c", 0.1657, 0.1657, 0.1657]], "relaxed_in": "r²SCAN+rVV10", "starting_structure": "a measured one from the Crystallography Open Database"}, "values": {"optical_gap_by_G₀W₀_and_the_Bethe–Salpeter_equation_in_eV": 2.49, "energy_of_the_lowest_direct_exciton_by_G₀W₀_and_the_Bethe–Salpeter_equation_in_eV": 2.49, "excess_of_the_least_direct_gap_over_the_band_gap_by_G₀W₀_before_the_exciton_in_eV": 0, "binding_energy_of_the_exciton_that_the_optical_gap_counts_in_eV": 0.27, "band_gap_by_G₀W₀_before_the_exciton_in_eV": 2.76, "is_found_to_have_a_dark_or_weak_lowest_exciton_with_no_bright_line_within_0.4_eV_(counted_as_no_if_its_brightness_isn't_calculated)": false}, "notes_on_the_results": {"notes": ["Band gap by G₀W₀: 2.76 eV, direct, at N. Other k-points, in another valley or along a flat band, lie so near an edge in energy that whether the gap is direct is too close to tell. Taken at face value, the valence band is 0.02 eV lower at a point near k = (0.86, 0, 0) than at N. Here k is in the reciprocal axes of the conventional cell.", "On r²SCAN's bands, all moved by one shift, the equation binds the lowest singlet exciton by 0.26 eV below the least direct gap, with an electronic permittivity of 6.79 in the random-phase approximation, after numerical corrections to the 0.26 and 0.26 eV that meshes of 216 and 512 k-points give. On G₀W₀'s own levels, by a run on a coarse mesh, that becomes 0.27 eV.", "The lowest singlet (3 states alike) is dark, with an oscillator strength under 0.0001 per nm³. It sets the optical gap all the same, since it can still absorb a little, by itself or with a phonon. The first bright line lies about 71 meV above it.", "Optical gap: 2.49 eV, with a numerical error of about 0.25 eV. That error's share from the basis isn't measured for this crystal, but is taken as 40% of G₀W₀'s correction for it, and at least 0.25 eV.", "The compact d levels of V converge very slowly with the basis in GW, so where they form a band edge, the gap rests on the DFT code's correction for that basis, and may be off by a few tenths of an eV. But its accuracy isn't established for V, where the error may be larger. Spin–orbit coupling narrows r²SCAN's gap by 0.02 eV, which isn't included."], "on_the_method": {"caveats": ["The compact d levels of V converge very slowly with the basis in GW, so where they form a band edge, the gap rests on the DFT code's correction for that basis, and may be off by a few tenths of an eV. But its accuracy isn't established for V, where the error may be larger."], "uncertainty_of_the_calculation": {"optical gap": "0.25 eV"}}}, "run_times": {"this_calculation": ["G₀W₀@r²SCAN quasiparticle energies with their ground state, 2 runs (8 atoms, 518 bands, 100 eV screening cutoff): 19 s (16 k-points) and 29 s (32 k-points) on 4 vCPUs (AMD EPYC).", "G₀W₀@r²SCAN quasiparticle energies without the basis correction, with their ground state (8 atoms, 32 k-points, 518 bands, 100 eV screening cutoff): 24 s on 4 vCPUs (Intel Xeon).", "G₀W₀@r²SCAN quasiparticle energies with the basis correction, with their ground state (8 atoms, 32 k-points, 311 bands, 101 eV screening cutoff): 26 s on 4 vCPUs (Intel Xeon).", "r²SCAN+rVV10 single point with band energies (8 atoms, 4×4×4 k-mesh, bands at 3 k-points): 4 s on 4 vCPUs (AMD EPYC).", "r²SCAN single point, 2 runs (8 atoms): 3 s (4×4×4 k-mesh) and 6 s (6×6×6 k-mesh) on 4 vCPUs (AMD EPYC).", "r²SCAN single point with band energies, 5 runs (8 atoms): from 5 s (4×4×4 k-mesh, bands at 16 k-points) to 11 s (6×6×6 k-mesh, bands at 53 k-points) on 4 vCPUs (AMD EPYC), summing to 33 s.", "r²SCAN DFPT permittivity and Born charges with their ground state (8 atoms, 5×5×5 k-mesh, 6×6×6 k-mesh for the field's response in a reduced basis, 10×10×10 k-mesh for the sum of the electric susceptibility): 62 s on 4 vCPUs (AMD EPYC).", "BSE@r²SCAN singlet and triplet excitons with their ground state and RPA screening, 5 runs (8 atoms): from 12 s (32 k-points, 6 valence and 6 conduction bands, 170 empty bands in the screening, 50 eV screening cutoff) to 3.1 min (8×8×8 k-mesh, 6 valence and 6 conduction bands, 170 empty bands in the screening, 50 eV screening cutoff) on 16 vCPUs (AMD EPYC), summing to 5.5 min.", "BSE@G₀W₀@r²SCAN singlet exciton with its quasiparticle energies and ground state (8 atoms, 32 k-points, 6 valence and 6 conduction bands, 480 empty bands in the screening, 100 eV screening cutoff): 83 s on 16 vCPUs (AMD EPYC).", "r²SCAN+SOC single point with band energies (8 atoms, 4×4×4 k-mesh, with a search for the band edges over many further k-points): 6 s on 16 vCPUs (AMD EPYC).", "Together these used 2.1 vCPU-hours."]}}